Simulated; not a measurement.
{"formula": "Mo3Te2Se4", "space_group": "P3m1", "property": "Pockels effect", "method": {"name": "r²SCAN perturbation theory for χ⁽²⁾, the Raman tensors and the Born charges, and r²SCAN+rVV10 finite displacements for the vibrations at Γ, in a clamped cell at 0 K and at low optical frequency", "program": "The DFT code, with our own scripts for combining those by Veithen, Gonze and Ghosez's formula", "known_error": "The error of these figures isn't known, since our tests against measurement counted no such run."}, "notes": ["The values leave out spin–orbit coupling.", "The remaining notes are on the crystal's structure and ground state.", "Without spin–orbit coupling, a narrow gap in r²SCAN+rVV10 of a compound of Sb, Te, Hg or Tl can be too wide as well as too narrow."], "caution": "Some of these results are doubtful; see the notes after them.", "values": {"largest_r_pm_per_V": null, "largest_n3r_pm_per_V": null, "largest_n3r_over_the_permittivity_along_the_field_pm_per_V": null}, "structure": {"cell": {"a": 3.378, "c": 20.849}, "sites": [["Mo", "1a", 0, 0, 0], ["Mo", "1a", 0, 0, 0.3601], ["Mo", "1b", "1/3", "2/3", 0.6709], ["Te", "1b", "1/3", "2/3", 0.0891], ["Te", "1b", "1/3", "2/3", 0.9109], ["Se", "1a", 0, 0, 0.5925], ["Se", "1a", 0, 0, 0.7493], ["Se", "1b", "1/3", "2/3", 0.2817], ["Se", "1b", "1/3", "2/3", 0.4384]], "relaxed_in": "r²SCAN+rVV10", "starting_structure": "a calculated one from the Alexandria database"}, "ground_state": {"method": "r²SCAN+rVV10", "program": "dft", "energy_above_hull_meV_per_atom": 37, "magnetic_order": "none"}, "notes_on_the_results": {"notes": ["This run failed a check, so its figures are only in these notes, as calculated, and aren't given as values. In r²SCAN+rVV10 the least direct gap is only 0.66 eV, under our limit of 0.7 eV, below which a response of third order depends strongly on the gap, and may not be converged.", "The electrons' response keeps r²SCAN's own gap, which is about 0.9 eV on its k-mesh, though a mesh can miss the band edges. The cell is clamped, as above its acoustic resonances, so the part that a piezoelectric strain adds is left out.", "r in pm/V, with its electrons' and its ions' parts in brackets, and x along a and z along c: r₃₃ = +3.62 (+3.47, +0.14), r₅₁ = −0.32 (−0.30, −0.02), r₁₃ = −0.12 (−0.11, −0.01), r₂₂ = +0.05 (+0.04, +0.01), and symmetry gives the rest.", "The largest coefficient for any polarisation of the light and direction of the field is 3.62 pm/V, for light polarised along c and a field along c. The clamped permittivity along that field is 6.44.", "Of that coefficient, taken as positive, the electrons give +3.47 pm/V and the ions +0.14. The ions' largest parts come from the vibrations at 30 cm⁻¹ (+0.14 pm/V, with its kinetic energy 40% on Te, 32% on Mo and 28% on Se) and 296 cm⁻¹ (+0.02 pm/V, with 73% on Mo and 27% on Te).", "The electrons' refractive index n at low frequency is 4.134 for light polarised across c and 2.524 along it. A field E changes the refractive index n by −n³rE/2.", "The product n³r reaches 58.1 pm/V, for about the same light and field as r.", "The ratio of n³r to the clamped permittivity along the field reaches 9.02 pm/V, for about the same light and field as r.", "The remaining notes are on the crystal's structure and ground state.", "In a separate calculation of its elastic constants at 0 K, a strain lowered the structure's energy, so it came out mechanically unstable. These values are for it undistorted."]}, "run_times": {"this_property": ["r²SCAN DFPT Raman tensors and χ⁽²⁾ with their ground state (9 atoms, 98 k-points, 588-point k-mesh for the density and further k-points of its own for the field's response): 10 min on 16 vCPUs (Intel Xeon).", "r²SCAN+rVV10 finite-difference Γ-point phonons with their ground state (9 atoms, 242 k-points): 2.9 min on 16 vCPUs (Intel Xeon).", "r²SCAN DFPT permittivity and Born charges with their ground state (9 atoms, 242 k-points, further k-points of its own for the field's response): 64 s on 16 vCPUs (Intel Xeon).", "Together these used 3.8 vCPU-hours."]}}